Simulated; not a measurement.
{"formula": "SrCoOSe", "space_group": "P6_3mc", "property": "lattice thermal conductivity", "of": {"temperature_K": 600}, "method": {"name": "the phonons' Boltzmann equation with three-phonon, four-phonon and isotope scattering but none by spins, and wave-like tunnelling between branches, on forces from r²SCAN", "program": "The DFT code, phono3py 4.13 and FourPhonon 1.3, with our own scripts for the force constants", "known_error": "In our test of r²SCAN near 300 K on 44 crystals that are bonded in three dimensions, it lay typically 13% above single crystals' measured values and 50% above polycrystals', and one in ten was off by a factor of 2. None of those was a metal or a magnet, or held hydrogen."}, "notes": ["The crystal is taken as perfectly ordered, and any mixing of its elements on one kind of site, as in a solid solution, would usually lower the conductivity, and greatly if their masses differ widely.", "The conductivity is a mean over directions, for the perfect lattice as it is at 0 K, whether or not that survives to this temperature.", "The force constants were fitted to the forces in 28 randomly displaced supercells, with Born charges found by perturbation theory with PBEsol+U, on the crystal as relaxed in that, with a U of 3.32 eV on Co.", "The strongest bonds set the cubic forces' share, which says little of a loosely held atom.", "The carriers' medians are weighted by the heat that each mode carries, and that of the free path needn't be the product of the other two. These medians follow whichever modes still carry the heat, so more scattering can raise them.", "The carriers' speed along a direction is only its part that way, and the figures that name no direction are of the mean.", "Branches are counted from the lowest at each wavevector.", "The phonons' mesh has 1,445 wavevectors, and a listed mode's share of the heat is that of all its equivalent wavevectors together. The modes nearest Γ also stand for the longer waves that the mesh misses, so their shares, and those of the lowest frequencies, depend on the mesh. The four-phonon rates are sampled at random, so the lifetime and share of a mode that is scattered mostly that way can be far off.", "Tunnelling between branches is in the conductivity, and is left out of the shares of the heat and of the medians.", "The heat capacity and the diffusivity too are the vibrations' alone.", "Wavevectors q are in the reciprocal axes of the conventional cell.", "The remaining notes are on the crystal's structure and ground state.", "r²SCAN can choose the wrong magnetic order, or give one to a crystal that really has none.", "r²SCAN puts the magnetic metals Cr, Fe and Co too low in energy beside many of their compounds, so this crystal's energy above the hull may be too high."], "caution": "Some of these results are doubtful; see the notes after them.", "values": {"conductivity_W_per_m_K": 3.5, "conductivity_by_axis_W_per_m_K": {"a": 4.2, "b": 4.2, "c": 2.0}, "isotopically_pure_conductivity_W_per_m_K": 3.5, "conductivity_in_100_nm_grains_W_per_m_K": 2.8, "conductivity_by_axis_within_one_100_nm_grain_W_per_m_K": {"a": 3.4, "b": 3.4, "c": 1.7}, "frequency_below_which_heat_is_carried_in_100_nm_grains_cm-1": {"50%": 76, "90%": 146}, "percent_of_heat_by_the_lowest_three_branches_in_100_nm_grains": 50, "lattice_thermal_diffusivity_mm2_per_s": 1.7, "isochoric_heat_capacity_MJ_per_m3_K": 2.01, "heat_carriers": {"median_free_path_nm": 12, "median_speed_km_per_s": 2.2, "median_lifetime_ps": 5.1, "percent_of_heat_capacity_that_carries_half_the_heat": 3.5}, "heat_carriers_along_the_best_direction": {"median_speed_km_per_s": 1.6, "median_lifetime_ps": 5.1, "percent_of_heat_capacity_that_carries_half_the_heat": 2.3}, "heat_carriers_along_the_worst_direction": {"median_speed_km_per_s": 1.8, "median_lifetime_ps": 5.3, "percent_of_heat_capacity_that_carries_half_the_heat": 0.97}, "frequency_below_which_heat_is_carried_cm-1": {"50%": 69, "90%": 138}, "percent_of_heat_by_frequency_cm-1": {"0 to 20": 8, "20 to 40": 18, "40 to 60": 17, "60 to 80": 17, "80 to 100": 16, "100 to 120": 10, "120 to 140": 5, "140 to 160": 3, "160 to 180": 2, "over 180": 5}, "percent_of_heat_by_branch": {"1": 22, "2": 15, "3": 20, "4": 7, "5": 9, "6": 4, "7 to 24": 23}, "modes_that_carry_the_most_heat": [{"branch": 1, "at": "q = (1/17, 0, 0)", "equivalent_wavevectors": 6, "frequency_cm-1": 14, "speed_km_per_s": 2.4, "lifetime_ps": 130, "percent_of_heat": 4.2}, {"branch": 3, "at": "q = (1/17, 0, 0)", "equivalent_wavevectors": 6, "frequency_cm-1": 26, "speed_km_per_s": 4.7, "lifetime_ps": 31, "percent_of_heat": 3.7}, {"branch": 3, "at": "q = (1/17, 0, 1/5)", "equivalent_wavevectors": 12, "frequency_cm-1": 36, "speed_km_per_s": 4.5, "lifetime_ps": 11, "percent_of_heat": 2.2}, {"branch": 1, "at": "q = (1/17, 0, 1/5)", "equivalent_wavevectors": 12, "frequency_cm-1": 18, "speed_km_per_s": 2.3, "lifetime_ps": 29, "percent_of_heat": 1.6}, {"branch": 2, "at": "q = (1/17, 0, 1/5)", "equivalent_wavevectors": 12, "frequency_cm-1": 20, "speed_km_per_s": 2.5, "lifetime_ps": 21, "percent_of_heat": 1.3}, {"branch": 3, "at": "q = (1/17, 1/17, 0)", "equivalent_wavevectors": 6, "frequency_cm-1": 45, "speed_km_per_s": 4.4, "lifetime_ps": 14, "percent_of_heat": 1.2}, {"branch": 2, "at": "q = (1/17, 0, 0)", "equivalent_wavevectors": 6, "frequency_cm-1": 15, "speed_km_per_s": 2.6, "lifetime_ps": 32, "percent_of_heat": 1.2}, {"branch": 5, "at": "q = (2/17, 1/17, 1/5)", "equivalent_wavevectors": 24, "frequency_cm-1": 72, "speed_km_per_s": 4.0, "lifetime_ps": 5.1, "percent_of_heat": 1.2}], "heat_capacity_weighted_anharmonic_linewidth_percent_of_frequency": 2.7, "that_linewidth_without_four_phonon_scattering_percent": 1.5, "cubic_forces_at_classical_thermal_displacements_percent_of_harmonic": 30, "four_phonon_percent_of_heat_carrying_phonons_scattering": 20, "tunnelling_percent_of_conductivity": 3}, "structure": {"cell": {"a": 4.02, "c": 11.441}, "sites": [["Sr", "2b", "1/3", "2/3", 0], ["Co", "2a", 0, 0, 0.2243], ["O", "2a", 0, 0, 0.0633], ["Se", "2b", "1/3", "2/3", 0.2966]], "relaxed_in": "r²SCAN", "starting_structure": "a calculated one from the Alexandria database"}, "ground_state": {"method": "r²SCAN", "program": "dft", "energy_above_hull_meV_per_atom": 23, "magnetic_order": "antiferromagnetic"}, "notes_on_the_results": {"notes": ["The forces are those of the antiferromagnetic state that was calculated, at 0 K. Its spins then have less symmetry than the crystal, so the fit averages the force constants over their domains, and misses the harmonic forces by 1.8%. Heat that the spins carry is left out, and so is their scattering of phonons. That scattering would lower the lattice's part, above all where the spins are disordered. In our test at 300 K, MnF₂, MnO and MnTe, and NiO and Fe₂O₃ with a U, came out at 0.7 to 1.4 times their measured conductivities, but Cr₂O₃ at 3.4 times.", "The conductivity would be 40% higher without four-phonon scattering, and 6% lower in the relaxation-time approximation. The rise without four-phonon scattering is more than those collisions' share suggests, partly since it rests on modes with little other scattering, which are sampled coarsely.", "Our own correction for the longest sound waves, which phono3py's mesh samples poorly, gives 7% of the conductivity.", "The grains' walls are taken to scatter every phonon. The conductivity in grains includes 0.10 W/(m K) of tunnelling, which was calculated again with the walls' scattering added to the modes' widths. The values by axis within one grain include tunnelling.", "By the fitted force constants, the lowest optical mode at Γ is 62 cm⁻¹, moving the atoms mostly perpendicular to c, with 39% of its kinetic energy on Se, 33% on Co and 24% on Sr; and the lowest mode of the waves that double the cell, at A, is 36 cm⁻¹, moving the atoms mostly perpendicular to c, with 36% of its kinetic energy on Sr, 33% on Se and 25% on Co. Under 40 cm⁻¹ the fit can be off by tens of cm⁻¹, and can hide a weak instability. A mode can be low because its atoms are heavy, so these shares needn't show which atom is held most loosely.", "A separate calculation of its harmonic spectrum, by frozen waves, found no imaginary mode at its own wavevectors.", "The remaining notes are on the crystal's structure and ground state.", "A non-collinear magnetic order, of which none was calculated, is likely to be lower.", "In its magnetic order, a distortion shifts atoms by up to 0.01 Å, which is averaged out in the structure that is given.", "Without a U, the gap in r²SCAN of a compound with moments on an open d shell can be several times too narrow."]}, "run_times": {"this_property": ["Drawing of randomly displaced supercells: 2 s on 4 vCPUs (AMD EPYC).", "r²SCAN single point, 32 runs (spin-polarised): from 55 s (96 atoms, 4 k-points) to 6.3 min (160 atoms, 6 k-points) on 16 vCPUs (AMD EPYC), summing to 68 min.", "PBEsol+U single point, 2 runs (32 atoms, 18 k-points, spin-polarised): 38 to 84 s each on 4 vCPUs.", "PBEsol+U single point (32 atoms, 72 k-points, spin-polarised): 48 s on 16 vCPUs (AMD EPYC).", "PBEsol+U search for the lowest filling of the orbitals (32 atoms, 8 k-points, spin-polarised, light settings): 41 s on 16 vCPUs (AMD EPYC).", "PBEsol+U relaxation (32 atoms, 18 k-points, spin-polarised, 5 steps): 30 s on 16 vCPUs (AMD EPYC).", "PBEsol+U single point with band energies, 3 runs (32 atoms, 72 k-points, spin-polarised): from 64 s (bands at 8 k-points) to 2.4 min (bands at 55 k-points) on 16 vCPUs (AMD EPYC), summing to 4.6 min.", "PBEsol+U DFPT permittivity and Born charges with their ground state (32 atoms, 24 k-points, further k-points of its own for the field's response, spin-polarised): 2.8 min on 16 vCPUs (AMD EPYC).", "phono3py and FourPhonon, phonon Boltzmann transport with three-phonon scattering and randomly sampled four-phonon processes, after a fit of force constants to given forces (8 atoms, 1,445 three-phonon q-points): 2.8 min on 16 vCPUs (AMD EPYC).", "Together these used 21 vCPU-hours."]}}